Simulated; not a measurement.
{"material": "amorphous Si₇₆H₂₄ at 2.129 g/cm³", "family": "covalent amorphous films", "design": {"base": "Si", "second": "H", "second_percent": 24, "third": null, "third_percent": 0, "fourth": null, "fourth_percent": 0, "packing": 96}, "nominal_atomic_percent": {"H": 24.0, "Si": 76.0}, "method": "One cell of this glass, which learned potentials quenched from the melt and DFT then relaxed. One cell's values scatter about the glass's. Springs hindered gas molecules from forming while it was hot, and where there is Si they also hinder any O from bonding to C or H. The density is an input. So fast a quench leaves far more dangling bonds than a real film has, and the composition may really crystallise or unmix. VASP then calculated the cells in r²SCAN+rVV10 at one k-point, without spin. A cell counts as relaxed if no force is over 0.15 eV/Å. A learned potential proposes how the ions follow a strain or a field, and directions in which it slides are pinned. That can leave one cell's modulus a fifth too high. The moduli are Voigt's averages, an upper bound. Neighbours are counted within 0.4 Å of the sum of their covalent radii but not across four-membered rings, and their means are over the atoms other than hydrogen. The mean bond length averages each kind of bond's median, and leaves out bonds to hydrogen. The formation energy is from the elements' crystals and molecules, whose runs had their own cutoff and k-meshes, with no correction. The electrons' responses are plain r²SCAN's. The spectrum is of independent electrons on a finer mesh, with the empty bands raised by HSE06's shift. The index is at 633 nm, from ε∞ in a finite field, with that spectrum's dispersion. A defect's absorption can pull a cell's index below √ε∞.", "check_against_measurements": {"summary": "Against measurements on deposited films, at their measured densities, this method's mean error, and its root-mean-square error in a change, were: Young's modulus 15% high and 31% (9 cases, and 4 with no value); index 31% high and 76% (10 cases, and 7 with no value); dielectric constant κ 4% low and 23% (13 cases, and 1 with no value). Over amorphous materials of all sorts, they were 1% high and 2% for 50 bond lengths, and 1% high and 13% for 53 coordination numbers. The index did no better than predicting no change. No formation energy or thermal conductivity was compared.", "properties": {"Young's modulus": {"bar": "missed, with an error in a change of 31%, against a bar of 22% and 143% for predicting no change", "least_change_taken_as_resolved": "37%"}, "dielectric constant κ": {"bar": "missed, with an error in a change of 23%, against a bar of 15% and 40% for predicting no change", "least_change_taken_as_resolved": "27%"}, "mean bond length": {"bar": "missed, with an error in a change of 2.7% among films, against a bar of 2% and 22% for predicting no change", "least_change_taken_as_resolved": "4%"}, "mean coordination number": {"bar": "missed, with an error in a change of 13% (15% among films), against a bar of 10% and 69% for predicting no change", "least_change_taken_as_resolved": "17%"}}, "failed": {"refractive index": "an error in a change of 76%, against a bar of 3.5% and 18% for predicting no change"}}, "atoms_in_the_cell": {"H": 28, "Si": 89}, "density_g_per_cm3": 2.129, "youngs_modulus_gpa": 85.796, "mean_coordination": 4.0, "mean_bond_length_angstrom": 2.351, "formation_energy_ev_per_atom": 0.229, "pressure_gpa": 1.217, "bulk_modulus_gpa": 52.833, "shear_modulus_gpa": 34.895, "hse06_gap_between_levels_at_gamma_ev": 0.353, "failures": ["It gave no response to a field. Its gap in r²SCAN is under 0.25 eV, which is too narrow for a finite field."], "structure_from_the_learned_potential": {"cubic_cell_side_angstrom": 12.539, "positions_angstrom": {"H": [[8.353, 10.815, 4.433], [6.007, 0.043, 7.56], [7.878, 1.992, 5.718], [10.603, 5.393, 4.346], [7.734, 8.998, 1.783], [9.507, 1.509, 1.041], [7.029, 10.005, 0.05], [10.591, 0.467, 10.794], [10.969, 0.184, 2.25], [6.022, 10.597, 7.671], [9.135, 11.737, 1.127], [5.482, 10.429, 2.182], [2.504, 1.893, 5.808], [5.3, 12.311, 11.069], [7.635, 12.173, 10.682], [5.187, 9.902, 4.668], [11.452, 0.478, 7.349], [9.45, 10.876, 11.404], [6.949, 7.324, 0.092], [0.782, 11.911, 1.583], [4.307, 10.555, 8.982], [4.782, 12.078, 6.123], [7.317, 12.184, 0.822], [9.042, 0.319, 8.858], [10.61, 11.527, 4.012], [3.23, 10.275, 6.25], [9.795, 10.434, 8.446], [7.059, 0.571, 4.241]], "Si": [[7.359, 3.701, 3.083], [7.891, 4.669, 9.767], [0.821, 1.439, 11.683], [12.257, 2.929, 0.451], [11.851, 8.121, 8.232], [7.678, 8.074, 2.963], [3.681, 3.776, 4.781], [1.421, 6.269, 6.146], [0.074, 6.587, 9.841], [1.312, 11.174, 9.027], [5.772, 9.487, 11.971], [1.994, 0.9, 8.673], [6.604, 8.376, 10.038], [6.187, 1.308, 8.322], [10.613, 11.767, 1.181], [12.171, 0.838, 6.088], [3.665, 5.567, 3.245], [3.936, 4.464, 1.26], [11.033, 7.631, 2.273], [4.403, 8.629, 4.604], [8.922, 8.166, 10.324], [2.994, 2.406, 1.779], [8.092, 8.48, 6.715], [10.889, 4.135, 7.614], [4.892, 5.681, 7.739], [9.577, 4.088, 2.458], [1.918, 0.666, 6.426], [0.576, 2.481, 9.657], [2.867, 4.657, 11.707], [2.228, 8.98, 3.679], [7.17, 2.758, 6.777], [4.193, 1.817, 3.656], [6.706, 5.505, 4.461], [2.424, 7.808, 7.69], [5.575, 4.269, 6.026], [5.96, 6.06, 9.83], [0.899, 9.462, 0.081], [11.763, 3.902, 3.571], [0.577, 5.174, 0.197], [10.303, 9.652, 11.41], [7.963, 0.767, 9.783], [11.305, 9.526, 0.982], [8.218, 6.256, 6.069], [4.287, 11.447, 11.757], [0.918, 9.543, 7.335], [10.355, 6.53, 5.295], [9.09, 6.397, 2.145], [11.315, 5.108, 11.034], [2.869, 7.97, 10.053], [9.872, 2.841, 0.456], [4.038, 2.082, 9.004], [12.437, 10.531, 10.776], [1.854, 4.0, 6.197], [2.98, 1.002, 12.414], [6.47, 1.534, 3.27], [6.337, 2.413, 12.188], [3.439, 11.63, 5.692], [0.074, 5.878, 2.446], [12.001, 11.79, 4.454], [0.695, 2.393, 2.468], [1.749, 6.724, 3.819], [3.228, 10.292, 9.984], [6.313, 4.279, 1.034], [12.139, 3.183, 5.835], [9.198, 6.013, 11.077], [4.188, 6.557, 11.356], [4.567, 7.959, 0.757], [0.357, 9.719, 5.038], [5.457, 7.198, 3.076], [8.498, 2.698, 10.963], [8.678, 9.373, 4.653], [3.156, 4.127, 8.135], [1.554, 4.648, 9.71], [2.84, 9.497, 1.435], [4.443, 11.397, 1.662], [3.191, 12.269, 3.493], [0.936, 0.103, 2.882], [7.727, 6.065, 0.322], [11.805, 6.196, 6.993], [1.227, 7.38, 11.661], [10.891, 8.575, 4.395], [6.183, 9.132, 7.857], [4.174, 2.629, 11.244], [4.537, 7.848, 6.836], [10.882, 3.158, 9.738], [8.569, 4.457, 7.535], [9.712, 8.944, 8.311], [11.628, 12.463, 11.722], [6.219, 0.59, 1.16]]}}, "structure_relaxed_by_dft": {"cubic_cell_side_angstrom": 12.539, "positions_angstrom": {"H": [[8.31, 10.802, 4.399], [6.001, 0.066, 7.509], [7.852, 1.958, 5.72], [10.506, 5.435, 4.249], [7.799, 8.946, 1.754], [9.532, 1.491, 1.045], [7.004, 10.067, 0.093], [10.596, 0.442, 10.738], [11.089, 0.237, 2.192], [6.051, 10.617, 7.656], [9.168, 11.729, 1.233], [5.561, 10.481, 2.569], [2.338, 1.817, 5.664], [5.283, 12.346, 10.783], [7.65, 12.131, 10.667], [5.217, 9.92, 4.755], [11.351, 0.462, 7.379], [9.456, 10.912, 11.427], [6.905, 7.278, 0.108], [0.862, 11.891, 1.642], [4.226, 10.616, 8.714], [4.682, 12.116, 6.318], [7.322, 12.152, 0.813], [8.962, 0.256, 8.751], [10.596, 11.505, 3.914], [3.164, 10.248, 6.336], [9.804, 10.434, 8.45], [7.172, 0.594, 4.246]], "Si": [[7.389, 3.699, 3.038], [7.849, 4.643, 9.766], [0.831, 1.374, 11.711], [12.328, 2.882, 0.511], [11.839, 8.084, 8.246], [7.72, 8.025, 2.944], [3.678, 3.747, 4.817], [1.407, 6.251, 6.15], [0.111, 6.586, 9.888], [1.243, 11.202, 8.973], [5.738, 9.59, 11.994], [1.911, 0.958, 8.649], [6.558, 8.41, 10.068], [6.163, 1.299, 8.332], [10.65, 11.778, 1.188], [12.054, 0.823, 6.108], [3.677, 5.533, 3.269], [3.971, 4.453, 1.259], [11.075, 7.633, 2.245], [4.416, 8.661, 4.626], [8.884, 8.205, 10.353], [3.096, 2.357, 1.795], [8.091, 8.491, 6.729], [10.867, 4.152, 7.636], [4.891, 5.675, 7.747], [9.627, 4.065, 2.442], [1.797, 0.652, 6.424], [0.531, 2.49, 9.72], [2.833, 4.66, 11.73], [2.24, 9.025, 3.694], [7.163, 2.741, 6.781], [4.254, 1.791, 3.714], [6.699, 5.477, 4.43], [2.408, 7.822, 7.657], [5.586, 4.263, 6.034], [5.914, 6.058, 9.882], [0.975, 9.471, 0.069], [11.82, 3.883, 3.587], [0.563, 5.144, 0.233], [10.305, 9.678, 11.423], [7.952, 0.733, 9.756], [11.372, 9.543, 0.984], [8.195, 6.274, 6.064], [4.29, 11.524, 11.555], [0.87, 9.528, 7.315], [10.325, 6.527, 5.254], [9.139, 6.363, 2.08], [11.311, 5.141, 11.074], [2.918, 8.057, 9.976], [9.913, 2.815, 0.444], [4.005, 2.081, 8.984], [12.449, 10.48, 10.752], [1.821, 3.972, 6.202], [3.02, 0.96, 12.38], [6.524, 1.52, 3.274], [6.321, 2.359, 12.168], [3.376, 11.621, 5.818], [0.12, 5.87, 2.471], [11.954, 11.789, 4.448], [0.799, 2.375, 2.523], [1.782, 6.759, 3.852], [3.234, 10.372, 9.808], [6.331, 4.249, 0.987], [12.094, 3.177, 5.858], [9.183, 6.029, 11.022], [4.108, 6.602, 11.357], [4.566, 7.988, 0.753], [0.318, 9.718, 5.026], [5.439, 7.26, 3.047], [8.544, 2.661, 10.915], [8.648, 9.368, 4.643], [3.136, 4.138, 8.129], [1.54, 4.623, 9.707], [2.921, 9.595, 1.458], [4.553, 11.386, 1.905], [3.217, 12.259, 3.624], [0.981, 0.091, 2.946], [7.729, 6.04, 0.279], [11.773, 6.196, 6.952], [1.344, 7.405, 11.642], [10.857, 8.573, 4.368], [6.176, 9.149, 7.866], [4.156, 2.642, 11.225], [4.54, 7.841, 6.833], [10.851, 3.183, 9.778], [8.547, 4.465, 7.529], [9.713, 8.938, 8.336], [11.61, 12.427, 11.687], [6.209, 0.534, 1.18]]}}, "run_times": ["melt and quenches on learned NEPs in LAMMPS, and an anneal on PET-MAD-S 1.6, 6 runs (117 to 123 atoms): 2,777 to 6,977 s each on 4 vCPUs (AMD EPYC, Intel Xeon).", "r²SCAN+rVV10 relaxation in VASP, 6 runs (117 to 123 atoms): 360 to 848 s each on 16 vCPUs (AMD EPYC, Intel Xeon).", "r²SCAN response to a field in VASP, 3 runs (117 atoms): 758 to 1,471 s each on 16 vCPUs (AMD EPYC).", "r²SCAN+rVV10 force constants in VASP, 3 runs (117 atoms): 397 to 498 s each on 16 vCPUs (AMD EPYC).", "r²SCAN+rVV10 elastic constants in VASP, 6 runs (117 to 123 atoms): 629 to 1,508 s each on 16 vCPUs (AMD EPYC, Intel Xeon).", "HSE06 levels in VASP, 4 runs (117 atoms): 71 to 104 s each on 16 vCPUs (AMD EPYC).", "r²SCAN optical spectrum in VASP, 4 runs (117 atoms): 164 to 362 s each on 16 vCPUs (AMD EPYC, Intel Xeon).", "r²SCAN response to a field in VASP, with no result: 73 s on 16 vCPUs (AMD EPYC)."]}